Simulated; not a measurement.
{"material": "Li2AgSn2", "space_group": "I4_1/amd (141)", "method": "Plane-wave PAW DFT in our DFT code, on a perfect, fully ordered crystal, which may really be disordered, or stable only at another pressure or temperature. The main method, r²SCAN, relaxed it at 0 K within its space group, and searched its primitive cell for a lower electronic or magnetic state. Its Fermi surface is in r²SCAN, PBEsol, LAK (the meta-GGA of Lebeda, Aschebrock and Kümmel), HSE06 and r²SCAN with spin–orbit coupling, all from that structure and any moments, with no further search. Spin–orbit coupling is left out unless it's named. The interpolated bands were cut into sheets at a row of energies, for a thermal mean at 295 K, and Chambers's formula was summed over the electrons' semiclassical orbits on them, without magnetic breakdown. Except in any section on phonons, the scattering isn't calculated. Every state is assumed to have either the same mean free path λ or the same relaxation time, whose size then cancels from the weak-field Hall coefficient.", "definitions": "The Hall tensor R is that of E = (R B) × J, and is negative for electrons. Its mean is a third of its trace. The Hall density is 1/|eR|, from that mean, and counts the carriers only for a single round pocket. ρλ is the resistivity times an equal path, and its mean is that of the mean conductivity. The Hall mobility is the size of the mean R over the mean resistivity, so in an anisotropic metal it mixes directions. It's left out where the anisotropy is extreme, or puts it above the mobility for every choice of axes. The ballistic conductance is per area of the named plane. x lies along a, y in the plane of a and b, and z at right angles to both.", "tests": "Our tests, as shares of a Hall tensor's largest component (or of 0.5e-10 m³/C, if that is more), for assumed scattering: in the main method, finer meshes and sheets moved about 4,000 metals' tensors at 0 K by a median 0.3%, about one in 100 by over 10%, and the worst by 56%. Our own sum over the triangles stands in for the orbits where the usual sheets failed, where ρλ differs over tenfold between directions, or where the tensors at 0 and 295 K lie very far apart. In PBEsol, VASP with BoltzTraP2 repeated 131 cells of up to 8 atoms within a median 2.5% for equal paths and 5% for equal times, though a tenth were over about 20% off, and the worst 73%. The finer settings moved the mean transverse magnetoresistance at 100 T nm by a median 0.3% of itself and up to 20%, where it's over 0.001%. HSE06's k-mesh is twice as coarse as the others', and neither it nor the phonons' meshes were tested.", "lab_check": "Our Hall coefficients missed their lab check, which was fixed beforehand for equal paths. In 15 nonmagnetic compounds at room temperature, two of them silicides and none an aluminide, the main method's differed from the measured ones by a median 59%, with one sign wrong, and 5 of 14 elements' signs were wrong too. For equal times the compounds' differed by 57%, with no sign wrong. With the phonons' own scattering they differed by 39%, with no sign wrong, in the 14 that gave a value. Most of the measurements are of films or were read off figures, and three doubtful ones were left out. Other studies of three of our worst misses, which we looked for only afterwards, differ from those used by up to tenfold and lie nearer to ours, so these figures may overstate our errors up to twofold.", "series": ["Crystals in I4_1/amd with 4 Li, 4 Sn and 2 X in the primitive cell: Hall coefficients"], "doubts": ["Some of these results are doubtful; see the notes after them."], "with_the_phonons'_scattering": "Its phonons weren't calculated, so its stability is unchecked too.", "Hall_coefficient_at_295_K_for_assumed_scattering_1e-10_m3_C": {"r²SCAN": {"equal_mean_free_paths": {"field along a": 8.39, "field along c": 5.11, "mean": 7.3}, "equal_relaxation_times": {"field along a": 4.66, "field along c": 3.17, "mean": 4.16}}, "PBEsol": {"equal_mean_free_paths": {"field along a": 8.43, "field along c": 4.46, "mean": 7.11}, "equal_relaxation_times": {"field along a": 4.28, "field along c": 2.76, "mean": 3.77}}, "LAK": {"equal_mean_free_paths": {"field along a": 8.45, "field along c": 5.31, "mean": 7.4}, "equal_relaxation_times": {"field along a": 4.84, "field along c": 3.27, "mean": 4.32}}, "HSE06": {"equal_mean_free_paths": {"field along a": 8.5, "field along c": 5.19, "mean": 7.39}, "equal_relaxation_times": {"field along a": 4.77, "field along c": 3.22, "mean": 4.25}}, "r²SCAN with spin–orbit coupling": {"equal_mean_free_paths": {"field along a": 8.4, "field along c": 2.94, "mean": 6.58}, "equal_relaxation_times": {"field along a": 4.7, "field along c": 2.33, "mean": 3.91}}}, "its_mean_for_equal_paths": {"sign": "All 5 methods with a value have it positive, though they share that assumption.", "range_across_methods_1e-10_m3_C": 0.82, "as_percent_of_their_mean_size": 11.0}, "from_that_mean": {"r²SCAN": {"sign": "as of holes", "Hall_density_1e22_per_cm3": 0.856, "Hall_density_per_atom": 0.18, "Hall_mobility_for_each_nm_of_path_cm2_V_s": 3.3}, "PBEsol": {"sign": "as of holes", "Hall_density_1e22_per_cm3": 0.878, "Hall_density_per_atom": 0.185, "Hall_mobility_for_each_nm_of_path_cm2_V_s": 3.27}, "LAK": {"sign": "as of holes", "Hall_density_1e22_per_cm3": 0.843, "Hall_density_per_atom": 0.178, "Hall_mobility_for_each_nm_of_path_cm2_V_s": 3.33}, "HSE06": {"sign": "as of holes", "Hall_density_1e22_per_cm3": 0.844, "Hall_density_per_atom": 0.178, "Hall_mobility_for_each_nm_of_path_cm2_V_s": 3.31}, "r²SCAN with spin–orbit coupling": {"sign": "as of holes", "Hall_density_1e22_per_cm3": 0.949, "Hall_density_per_atom": 0.2, "Hall_mobility_for_each_nm_of_path_cm2_V_s": 2.85}}, "by_band_in_r²SCAN_for_equal_paths": {"about": "The bands near the Fermi level, upwards in energy, but for those with next to no part. Two that a screw axis sticks together on a face of the zone count as one.", "bands": [{"percent_of_the_conductivity": 0.1, "part_of_the_mean_Hall_coefficient_1e-10_m3_C": 0.124}, {"percent_of_the_conductivity": 26.4, "part_of_the_mean_Hall_coefficient_1e-10_m3_C": 7.37}, {"percent_of_the_conductivity": 42.2, "part_of_the_mean_Hall_coefficient_1e-10_m3_C": 0.689}, {"percent_of_the_conductivity": 31.3, "part_of_the_mean_Hall_coefficient_1e-10_m3_C": -0.889}]}, "magnetoresistance": {"about": "The rise of the resistivity in a field, in % and to no finer than 0.001, for equal paths. It depends only on the field times the path. A mean is over fields and currents along x, y and z. These values have no lab check.", "transverse_mean": {"r²SCAN": {"100 T nm": 1.9, "1000 T nm": 47.0}, "PBEsol": {"100 T nm": 2.0, "1000 T nm": 49.0}, "LAK": {"100 T nm": 1.9, "1000 T nm": 45.0}, "HSE06": {"100 T nm": 1.9, "1000 T nm": 46.0}, "r²SCAN with spin–orbit coupling": {"100 T nm": 1.4, "1000 T nm": 41.0}}, "longitudinal_mean": {"r²SCAN": {"100 T nm": 0.72, "1000 T nm": 11.0}, "PBEsol": {"100 T nm": 0.81, "1000 T nm": 13.0}, "LAK": {"100 T nm": 0.65, "1000 T nm": 9.3}, "HSE06": {"100 T nm": 0.67, "1000 T nm": 10.0}, "r²SCAN with spin–orbit coupling": {"100 T nm": 0.48, "1000 T nm": 9.4}}, "in_r²SCAN_at_100_T_nm": {"field along x": {"current along x": 0.64, "current along y": 1.1, "current along z": 2.5}, "field along y": {"current along x": 1.1, "current along y": 0.64, "current along z": 2.5}, "field along z": {"current along x": 2.0, "current along y": 2.0, "current along z": 0.9}}}, "Fermi_surface": {"r²SCAN": {"rho_lambda_1e-16_ohm_m2": {"along a": 19.6, "along c": 29.7, "mean": 22.1}, "mean_speed_1e5_m_s": 8.95, "ballistic_conductance_1e15_S_m2": {"(001)": 0.264, "(100)": 0.371, "(110)": 0.353, "(101)": 0.371, "(111)": 0.352}}, "PBEsol": {"rho_lambda_1e-16_ohm_m2": {"along a": 19.4, "along c": 28.6, "mean": 21.7}, "mean_speed_1e5_m_s": 8.43, "ballistic_conductance_1e15_S_m2": {"(001)": 0.274, "(100)": 0.375, "(110)": 0.361, "(101)": 0.375, "(111)": 0.36}}, "LAK": {"rho_lambda_1e-16_ohm_m2": {"along a": 19.6, "along c": 30.3, "mean": 22.2}, "mean_speed_1e5_m_s": 9.19, "ballistic_conductance_1e15_S_m2": {"(001)": 0.259, "(100)": 0.37, "(110)": 0.35, "(101)": 0.37, "(111)": 0.35}}, "HSE06": {"rho_lambda_1e-16_ohm_m2": {"along a": 19.8, "along c": 30.0, "mean": 22.3}, "mean_speed_1e5_m_s": 9.82, "ballistic_conductance_1e15_S_m2": {"(001)": 0.261, "(100)": 0.368, "(110)": 0.348, "(101)": 0.368, "(111)": 0.348}}, "r²SCAN with spin–orbit coupling": {"rho_lambda_1e-16_ohm_m2": {"along a": 20.5, "along c": 30.9, "mean": 23.1}, "mean_speed_1e5_m_s": 8.83, "ballistic_conductance_1e15_S_m2": {"(001)": 0.252, "(100)": 0.353, "(110)": 0.339, "(101)": 0.353, "(111)": 0.339}}}, "at_0_K": {"Hall_coefficient_1e-10_m3_C": {"r²SCAN": {"equal_mean_free_paths": {"field along a": 8.49, "field along c": 5.25, "mean": 7.41}, "equal_relaxation_times": {"field along a": 4.66, "field along c": 3.18, "mean": 4.16}}}, "largest_change_of_a_component_with_finer_meshes_and_sheets_in_r²SCAN": {"equal_mean_free_paths": {"1e-10_m3_C": 0.017, "percent_of_the_largest_component": 0.2}, "equal_relaxation_times": {"1e-10_m3_C": 0.011, "percent_of_the_largest_component": 0.2}}}, "copper_calculated_likewise": {"Hall_coefficient_at_295_K_1e-10_m3_C": {"with_the_phonons'_scattering": {"r²SCAN": -0.399, "PBEsol": -0.389, "RPBE": -0.477}, "equal_mean_free_paths": {"r²SCAN": -0.357, "PBEsol": -0.358, "LAK": -0.35, "HSE06": -0.375}, "equal_relaxation_times": {"r²SCAN": -0.452, "PBEsol": -0.453, "LAK": -0.444, "HSE06": -0.472}}, "transverse_magnetoresistance_at_100_T_nm_percent": {"r²SCAN": 0.027, "PBEsol": 0.027, "LAK": 0.027, "HSE06": 0.028}}, "structure_in_r²SCAN": {"conventional_cell": {"lengths_A": [4.5742, 4.5742, 20.1231], "angles_deg": [90.0, 90.0, 90.0]}, "primitive_vectors_A": [[-2.2871, 2.2871, 10.0615], [2.2871, -2.2871, 10.0615], [2.2871, 2.2871, -10.0615]], "fractional_sites": [["Li", 0.1753, 0.1753, 0.0], ["Li", 0.9253, 0.4253, 0.5], ["Li", 0.5747, 0.0747, 0.5], ["Li", 0.8247, 0.8247, 0.0], ["Ag", 0.75, 0.25, 0.5], ["Ag", 0.0, 0.0, 0.0], ["Sn", 0.3285, 0.3285, 0.0], ["Sn", 0.0785, 0.5785, 0.5], ["Sn", 0.4215, 0.9215, 0.5], ["Sn", 0.6715, 0.6715, 0.0]]}, "notes_on_the_results": {"doubts": ["In HSE06 the program warned of a possible lower state, with a gap or unpaired spins, though true metals can get that warning too. None was searched for."]}, "run_times": ["r²SCAN relaxation of the crystal, with a search for lower electronic states, in our DFT code (10 atoms): 418 s on 32 vCPUs (AMD EPYC).", "r²SCAN Fermi sheets at 295 K, with their orbits in a magnetic field, in our DFT code (10 atoms): 527 s on 16 vCPUs (Intel Xeon).", "r²SCAN Fermi sheets at 0 K, with their orbits in a magnetic field, in our DFT code, 2 runs (10 atoms): 53 to 118 s each on 16 vCPUs (AMD EPYC, Intel Xeon).", "PBEsol Fermi sheets at 295 K, with their orbits in a magnetic field, in our DFT code (10 atoms): 158 s on 16 vCPUs (Intel Xeon).", "LAK Fermi sheets at 295 K, with their orbits in a magnetic field, in our DFT code (10 atoms): 130 s on 16 vCPUs (AMD EPYC).", "HSE06 Fermi sheets at 295 K, with their orbits in a magnetic field, in our DFT code (10 atoms): 242 s on 16 vCPUs (AMD EPYC).", "r²SCAN with spin–orbit coupling Fermi sheets at 295 K, with their orbits in a magnetic field, in our DFT code (10 atoms): 148 s on 16 vCPUs (AMD EPYC)."]}